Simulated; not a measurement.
{"step": "Co(CH3CH(CH2)NC(CH3)NCH(CH3)CH3)* → Co* + CH3CH(CH2)NC(CH3)NCH(CH3)CH3*", "face": "CoSi(100)", "about": "Part of a network of reactions for the thermal atomic layer deposition of CoSi on itself. The slab was cut from the crystal at rev-vdW-DF2's lattice (a = 4.419 Å), and is 7.5 Å thick, with its lowest 50% of atoms held and Co and Si outermost. In rev-vdW-DF2 it had the lowest surface energy, by only 1 to 3%, of 29 endings of 6 low-index faces that aren't polar, each in its smallest cell, at chemical potentials midway between those of the film's equilibria with its two neighbouring solids. In rev-vdW-DF2's tests of this slab with Cl, CO and an adatom, a finer k-mesh than the energies' moved an energy of adsorption by up to 0.008 eV (0.5%), a wider cell (where the site was the same) by 0.005 eV (0.3%), and more held layers by 0.01 eV (0.7%), where the percentages are of those energies' mean size. The clean slab has no moment in rev-vdW-DF2, but r²SCAN+rVV10 has a magnetic state that is 20 meV an atom lower, which isn't used.", "method": "Plane-wave PAW DFT in our DFT code. rev-vdW-DF2 made the structures and vibrations, from starts that learned potentials proposed, and r²SCAN+rVV10, optB88-vdW and RPBE are single points on those structures. optB88-vdW is close kin to rev-vdW-DF2, so their agreement shows little, and RPBE has no dispersion, so it binds large fragments too weakly. A star marks what is adsorbed. Each fragment is alone in its cell on a clean face, where a film that grows is crowded and rough. Energies are electronic, with no zero-point energy unless they say so. The slab is Co64Si64, with its lowest 64 atoms held, in a cell of 1.56 nm² by 25 Å, with a dipole correction. Its k-mesh is 2×2 shifted for structures and 2×2 shifted for energies, which are extrapolated from a Gaussian smearing of 0.2 eV. Each energy had a search for lower electronic states. rev-vdW-DF2's also tested for a magnet, and the other methods have spin only where it found one. Wavenumbers are with the slab held still, so by the reduced mass the stretch of a bond to one of its atoms is too low, by up to about half where that atom is much the lighter. Reactants and products are each at their lowest found, and apart, from runs that aren't among those timed here. Atoms count as bonded within 1.22 times the sum of their covalent radii plus 0.1 Å, and hollows of different stacking aren't told apart.", "search": "The learned potential PET-MAD began 32 scans, and refined the lowest, which it also tried at 24 other places. Another learned potential climbed from 32 copies of the lowest tops. DFT tried 2 of the lowest paths, and a lower one may exist. Moves between sites and conformers are taken to be faster than the step. One calculator jumped between all these structures, which is the likely cause of any warning on its trajectory's energy.", "known_errors": ["Against 15 barriers of small molecules on Ru, Rh, Ir and NiAl, derived from measurements (three are those of functionals that match molecular beams, one of them RPBE), the mean absolute error was 0.41 eV (46% of the mean size) in rev-vdW-DF2, 0.50 (55%) in r²SCAN+rVV10, 0.35 (39%) in optB88-vdW and 0.16 (18%) in RPBE. On average rev-vdW-DF2 put the 7 from the gas 0.56 eV (77%) too low, the 5 splittings on the surface 0.29 eV (31%) too low and the 3 recombinations 0.28 eV (22%) too high. In rev-vdW-DF2, 29 differences between them of over 0.2 eV (0.87 on average) were 58% off, and 86% had the right sign. So rev-vdW-DF2 missed our pass mark (0.2 eV and 25%, with differences under 50% off and 85% right in sign). RPBE met it. Trends between faces are barely tested. No measured case had a halogen, a precursor or a large ligand, or was on Mo or a silicide.", "In all 26 whole reactions that were checked against tabulated enthalpies (of metal halides, carbonyls and RuO₄), all four methods put the way from the gaseous precursor to the film too far uphill, by a mean 1.6 to 1.9 eV a molecule (47% to 57% of the mean size). Their spread doesn't show this error, and how it's shared among the steps is unknown.", "A random 162 steps were searched again on PET-MAD alone, about three times as hard and from another seed. In rev-vdW-DF2 its top was over 0.1 eV lower (about 14% of a typical barrier) in 24, and that much higher in 11. Only 10 of the lower ones were converged saddles that lead to the products, and those were at most 0.5 eV lower.", "As a test of the program alone, VASP made r²SCAN+rVV10 single points on the same structures for 1099 steps of smaller fragments without spin. Its barriers differed from our DFT code's by a mean 0.004 eV (0.6% of their mean size), and by at most 0.03."], "outcome": "The top is a saddle that was converged on DFT's forces, with a negative curvature along its mode. DFT relaxations from its two sides gave the structures before and after it. Those could stop at 0.05 eV/Å, so either may be a shelf and no true minimum. It's the highest point of a path of several stages, not all of which DFT followed.", "reaction_energy_eV": {"rev-vdW-DF2": 0.37, "r²SCAN+rVV10": 0.57, "optB88-vdW": 0.32, "RPBE": 0.28, "range": "0.29 eV, 75% of their mean size (0.25 eV without RPBE)", "signs": "agree"}, "in_rev-vdW-DF2": {"apart": {"Co(CH3CH(CH2)NC(CH3)NCH(CH3)CH3)*": "Co to 3 Co and 2 Si; C to 1 Si; N to 1 Co", "Co*": "Co to 3 Co and 2 Si", "CH3CH(CH2)NC(CH3)NCH(CH3)CH3*": "C to 1 Si; N to 1 Co; N to 1 Si"}, "along_the_path": {"before": {"eV_against_the_top_on_the_structures_mesh": -0.64, "parting_Co1–N17_Å": 1.91, "bonded": "Co to 3 Co and 2 Si; C to 1 Si; N to 1 Co"}, "top": {"eV_against_the_top_on_the_structures_mesh": 0.0, "parting_Co1–N17_Å": 2.2, "bonded": "Co to 2 Co and 2 Si; C to 1 Si; N to 1 Co; N to 1 Si; H to 1 Co"}, "after": {"eV_against_the_top_on_the_structures_mesh": -0.29, "parting_Co1–N17_Å": 3.46, "bonded": "Co to 3 Co and 2 Si; C to 1 Si; N to 1 Co; N to 1 Si; H to 1 Co"}}, "at_the_top": {"bonds_to_the_slab_Å": {"Co1–Si(s)": [2.24, 2.26], "Co1–Co(s)": [2.44, 2.56], "C2–Si(s)": [1.93], "N11–Co(s)": [2.01], "N17–Si(s)": [2.16], "H22–Co(s)": [1.79]}, "own_bonds_Å": {"C2–C5": 1.52, "C5–C7": 1.53, "C5–N11": 1.49, "N11–C12": 1.32, "C12–C13": 1.51, "Co1–N17": 2.2, "C12–N17": 1.38, "N17–C18": 1.49, "C18–C20": 1.52, "C18–C24": 1.53}, "bader_charge_e": -1.09, "bader_charges_e": {"Co1": 0.06, "C2": -0.59, "C5": 0.33, "C7": 0.01, "N11": -1.1, "C12": 0.94, "C13": 0.02, "N17": -1.18, "C18": 0.34, "C20": -0.04, "C24": 0.01}, "work_function_eV": {"clean": 4.79, "with_it": 3.58}, "d_band_centre_of_the_bonded_atoms_when_clean_eV": -1.15, "moment_of_the_cell_μB": 1.75, "largest_move_of_a_slab_atom_Å": 0.29}}, "notes": ["Whatever has over nine atoms other than H is in a wider cell than the rest. Each energy is taken against its own cell's clean slab."], "doubts": ["Some of these results are doubtful; see the notes after them."], "notes_on_the_results": {"doubts": ["Co(CH3CH(CH2)NC(CH3)NCH(CH3)CH3)* has a moment, but r²SCAN+rVV10 would make the whole slab a magnet. So that method ran without spin, and its energy includes rev-vdW-DF2's change with spin, of -0.00 eV.", "Co* has a moment, but r²SCAN+rVV10 would make the whole slab a magnet. So that method ran without spin, and its energy includes rev-vdW-DF2's change with spin, of -0.08 eV.", "The top has a moment, but r²SCAN+rVV10 would make the whole slab a magnet. So that method ran without spin, and its energy includes rev-vdW-DF2's change with spin, of -0.08 eV."]}, "run_times": ["a search for a fragment's poses with the learned potential PET-MAD (155 atoms): 1,420 s on 16 vCPUs (AMD EPYC).", "a search for a step's saddles with the learned potential PET-MAD (155 atoms): 3,595 s on 16 vCPUs (AMD EPYC).", "rev-vdW-DF2 search for a saddle and its ends in our DFT code, with the learned potential PET-MAD choosing the steps (155 atoms): 15,702 s on 16 vCPUs (AMD EPYC).", "rev-vdW-DF2 relaxation of a slab in our DFT code (128 atoms): 64 s on 16 vCPUs (AMD EPYC).", "rev-vdW-DF2 single point on a slab in our DFT code, with a search for lower electronic states, 4 runs (128 to 155 atoms): 49 to 1,955 s each on 16 vCPUs (AMD EPYC, Intel Xeon).", "r²SCAN+rVV10 single point on a slab in our DFT code, with a search for lower electronic states, 2 runs (128 to 155 atoms): 196 to 244 s each on 16 vCPUs (AMD EPYC).", "optB88-vdW single point on a slab in our DFT code, with a search for lower electronic states, 2 runs (128 to 155 atoms): 63 to 770 s each on 16 vCPUs (AMD EPYC).", "RPBE single point on a slab in our DFT code, with a search for lower electronic states, 2 runs (128 to 155 atoms): 44 to 465 s each on 16 vCPUs (AMD EPYC).", "searches for saddles and their ends with a learned potential, and not DFT (155 atoms): 42 s on one shared H100.", "rev-vdW-DF2 force constants of an adsorbate by finite differences in our DFT code, 5 runs (155 atoms): 1,462 to 1,984 s each on 16 vCPUs (AMD EPYC)."]}